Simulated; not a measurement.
{"material": "amorphous Y₀.₇Zr₀.₃O₁.₆₅ on 4H-SiC", "family": "amorphous insulators on GaN and silicon carbide", "design": {"channel": "4H-SiC", "host": "Y", "guest": "Zr", "share": 0.3, "nitrogen": 0}, "what": "band alignment of amorphous Y₀.₇Zr₀.₃O₁.₆₅ on 4H-SiC(0001)", "method": "The line-up is the mean of 10 stacks in r²SCAN, and the insulator's edges are the median of 6 vibrating cells in dielectric-dependent PBE0. All were quenched with the learned potential PET-MAD. The channel's edges are HSE06's, with spin–orbit coupling. The code is our DFT code, but for the channel's lattice and spin–orbit shift and the permittivity, which are VASP's. The interfaces are abrupt, with no interlayer. A stack has a gap if r²SCAN gives it over 0.3 eV at its one k-point. The others are averaged in, and the barriers are unsound if they are the majority. The optical permittivity is from r²SCAN in VASP.", "check_against_measurements": {"summary": "Barriers for holes were compared with 18 photoemission values from three groups, mostly of simple oxides on GaN. A change of insulator within one group's values was 0.63 eV off, against 1.03 eV for predicting no change, but among the metal oxides alone it was hardly better than predicting no change. Barriers for electrons failed the same check (1.6 eV off, no better than no change), and oxynitrides, the interface's own dipole and the other properties are unchecked.", "properties": {"barrier for holes": {"bar": "missed, with an error in a change of 0.63 eV, where 0.5 was allowed and predicting no change gives 1.03", "least_change_taken_as_resolved": "0.65 eV"}}, "failed": {"barrier for electrons": "an error in a change of 1.63 eV, against a bar of 0.50 and 1.60 for predicting no change"}}, "known_limit": "Against 12 measured cases on GaN and SiC, ten of this method's conduction edges were within about 0.8 eV, as often high as low. MgO's was about 3 eV too low, and that of an oxide of Al and Ti 1.5 eV too high. So a change in the barrier for electrons between insulators was no better than predicting none.", "caveats": ["By our own rule, a cell is partly crystallised if its cations' strongest Bragg peak is over half a perfect crystal's. Glassy ones have 0.15 to 0.4 of it, and some lie between.", "The hybrid's gaps of these glasses can miss those of real films by about 2 eV either way. Silica's is 9.9 eV against a measured 8.9 (Afanas'ev and Stesmans, 2000), and MgO's barriers on GaN are 2.3 eV for holes and 0.1 for electrons, against a measured 1.2 and 2.8 (Supardan and colleagues, 2019)."], "caution": "Some of these results are doubtful; see the notes after them.", "percent_of_stacks_with_a_gap": 100.0, "channel_gap_ev": 3.137, "values": {"electron_barrier_ev": 0.376, "hole_barrier_ev": 2.517, "insulator_gap_ev": 6.03, "density_g_cm3": 5.085, "optical_permittivity": 3.978}, "standard_errors_of_sampling": {"electron_barrier_ev": 0.15, "hole_barrier_ev": 0.148, "insulator_gap_ev": 0.048, "density_g_cm3": 0.031, "optical_permittivity": 0.028}, "partly_crystallised_but_counted_with_the_rest": {"stacks": "5 of 10", "cells_of_the_glass": "0 of 6"}, "definitions": "The barrier for holes is the channel's valence edge less the insulator's, and that for electrons is the insulator's conduction edge less the channel's. By our own rule, the glass's valence edge passes over one filled level for every 20 anions, which in oxides usually puts it 0.2 to 0.7 eV under the highest, and with nitrogen can put it further. Its conduction edge passes over up to as many empty levels that are spread over fewer than ten atoms.", "notes_on_the_results": {"caveats": ["Half or more of this design's stacks partly crystallised, so its mean barriers aren't those of a wholly amorphous insulator."]}, "run_times": ["r²SCAN and HSE06 on the channel's crystal in our DFT code (8 atoms): 8 s on 16 vCPUs (Intel Xeon).", "melt, quench and vibrations of the glass with PET-MAD, 6 runs (98 atoms): 1,967 to 2,085 s each on 4 vCPUs (AMD EPYC).", "r²SCAN relaxation of the glass in our DFT code, 6 runs (98 atoms): 103 to 769 s each on 16 vCPUs (AMD EPYC, Intel Xeon).", "levels of the glass in our DFT code, once with HSE06 and twice with dielectric-dependent PBE0, 6 runs (98 atoms): 238 to 758 s each on 16 vCPUs (AMD EPYC, Intel Xeon).", "melt and quench of the insulator on the channel with PET-MAD, 10 runs (270 atoms): 672 to 1,290 s each on 16 vCPUs (AMD EPYC, Intel Xeon).", "r²SCAN relaxation of the stack in our DFT code, 10 runs (366 atoms): 202 to 340 s each on 16 vCPUs (Intel Xeon)."]}